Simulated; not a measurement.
{"formula": "Sr2ZnUS5", "space_group": "Cmc2_1", "property": "effective masses", "method": {"name": "r²SCAN without spin–orbit coupling or phonons, as the bare bands' conductivity masses, averaged over each edge's carriers at 300 K", "program": "The DFT code and BoltzTraP2 26.3.1"}, "notes": ["A carrier's mass is the harmonic mean over directions.", "The distance to the next band is the least at one k-point, among the states within 0.1 eV of the edge.", "The moments are held in their order, which a real crystal may have lost at 300 K. Another order, even of nearly the same energy, can halve or double a heavy mass.", "Values are capped at 50 mₑ. A heavier mass is only rough, and the interpolation's noise can make it far too light.", "In reality an actinide's 5f bands are much changed by spin–orbit coupling and by correlation, which are left out, so the figures for any edge that is made of them are only a rough guide.", "The remaining notes are on the crystal's structure and ground state.", "A partly filled 5f shell has several states in r²SCAN, and a calculation can end in one that is up to 0.1 eV per atom above the lowest, with another gap and another ranking of the magnetic orders.", "The ground state's moments on uranium are the spins alone, without the orbital moments that spin–orbit coupling brings. The real moments on uranium, and their order, may be quite different, or they may vanish.", "r²SCAN puts the filled 5f levels of uranium too high and the empty ones too low, so the real gap may be much wider than r²SCAN's.", "r²SCAN can choose the wrong magnetic order, or give one to a crystal that really has none."], "caution": "Some of these results are doubtful; see the notes after them.", "values": {"electron_mass_mₑ": 11, "electron_masses_by_direction_mₑ": {"along a": 3.8, "along b": "over 50", "along c": "over 50"}, "electron_density_of_states_mass_mₑ": 9.0, "effective_density_of_conduction_states_at_300_K_per_cm3": 6.8e+20, "distance_to_the_next_conduction_band_of_its_spin_eV": 0.0, "hole_mass_mₑ": 1.7, "hole_masses_by_direction_mₑ": {"along a": 0.66, "along c": 4.4, "along b": "over 50"}, "hole_density_of_states_mass_mₑ": 2.4, "effective_density_of_valence_states_at_300_K_per_cm3": 9.5e+19, "distance_to_the_next_valence_band_of_its_spin_eV": 0.0}, "structure": {"cell": {"a": 4.042, "b": 17.347, "c": 12.416}, "sites": [["Sr", "4a", 0, 0.108, 0], ["Sr", "4a", 0, 0.1222, 0.3624], ["Zn", "4a", 0, 0.4459, 0.2488], ["U", "4a", 0, 0.2042, 0.664], ["S", "4a", 0, 0.0489, 0.6489], ["S", "4a", 0, 0.2911, 0.0173], ["S", "4a", 0, 0.3094, 0.3131], ["S", "4a", 0, 0.356, 0.6776], ["S", "4a", 0, 0.4976, 0.9119]], "relaxed_in": "r²SCAN", "starting_structure": "a calculated one from the Alexandria database"}, "ground_state": {"method": "r²SCAN", "program": "dft", "energy_above_hull_meV_per_atom": 28, "magnetic_order": "antiferromagnetic", "kind_of_order_is_decided_in_this_method": false}, "notes_on_the_results": {"notes": ["Electrons: 3.81 mₑ along a, 170 along b and 240 along c, with a harmonic mean of 11.0. Their density-of-states mass, with all bands and valleys, is 8.98 mₑ. Two bands of one spin meet at the edge, to within 5 meV.", "Holes: 0.66 mₑ along a, 4.44 along c and over 100000 along b, with a harmonic mean of 1.72. Their density-of-states mass, with all bands and valleys, is 2.44 mₑ. At the edge's own wavevector, the next band of its spin lies 0.12 eV lower. Among the states within 0.1 eV of the edge, that vertical distance falls to zero.", "HSE06 puts a band edge in another valley, so the masses may differ from these.", "The gap of these bands, 0.52 eV, is well under HSE06's, 2.04, so their edges may be other states than the real ones, or have other shapes.", "The magnetic cell is twice as large as the crystal's primitive cell. That folds the bands, so the next band can be the same one, brought from another wavevector.", "The remaining notes are on the crystal's structure and ground state.", "The magnetic order is undecided, since the lowest states are too close to rank with confidence."], "on_the_method": {"known_error": "We have no test on magnets or on bands as narrow as its electrons', whose masses depend strongly on the functional, and whose real carriers often hop as small polarons."}}, "run_times": {"this_property": ["r²SCAN single point with band energies, 6 runs (36 atoms, 60 k-points, spin-polarised): from 1.7 min (bands at 1 k-point) to 14 min (bands at 320 k-points) on 16 vCPUs, summing to 35 min.", "BoltzTraP2, band interpolation and Boltzmann transport (36 atoms, 18 bands, 143 irreducible k-points): 6 s on 4 vCPUs (AMD EPYC).", "Together these used 9.4 vCPU-hours."]}}